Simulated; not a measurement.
{"material": "amorphous Ta₇₂Hf₁₅Zr₁₃ oxide", "family": "amorphous high-κ oxides", "design": {"base": "Ta", "second": "Hf", "second_percent": 15, "third": "Zr", "third_percent": 13, "fourth": null, "fourth_percent": 0, "nitrogen": 0}, "nominal_atomic_percent": {"Hf": 4.46, "O": 70.24, "Ta": 21.43, "Zr": 3.87}, "method": "One cell of this glass, which learned potentials quenched from the melt and DFT then relaxed. One cell's values scatter about the glass's. Springs kept the hot anions from pairing. So fast a quench leaves more disorder than a real glass has, and the composition may really crystallise or unmix. VASP then calculated the cells in r²SCAN+rVV10 at one k-point, without spin. A learned potential proposes how the ions follow a strain or a field, and directions in which it slides are pinned. That can leave one cell's modulus a fifth too high. The moduli are Voigt's averages, an upper bound. Neighbours are counted within 1.32 times the cation's usual distance to its three nearest anions, and their means are over the cations. The mean bond length averages each kind of bond's median. The formation energy is from the elements' crystals and molecules, with no correction. The electrons' responses are plain r²SCAN's. The spectrum is of independent electrons on a finer mesh, with the empty bands raised by HSE06's shift. Tauc's line is fitted where α is 30,000 to 200,000 per cm, and no gap is given where it ends well below the cells' lowest transitions. The index is at 633 nm, from ε∞ in a finite field, with that spectrum's dispersion.", "check_against_measurements": {"summary": "Against measurements on dense films and bulk glasses of oxides and oxynitrides, this method's mean error, and its root-mean-square error in a change, were: density 1% low and 5% (45 cases); Young's modulus 18% low and 21% (29 cases); index 1% high and 3% (34 cases); dielectric constant κ 3% low and 37% (76 cases); Tauc gap 13% low and 23% (31 cases, and 1 with no value). Over amorphous materials of all sorts, they were 1% high and 2% for 50 bond lengths, and 1% high and 13% for 53 coordination numbers. No formation energy or thermal conductivity was compared.", "properties": {"density": {"bar": "met", "least_change_taken_as_resolved": "12%"}, "Young's modulus": {"bar": "missed, with an error in a change of 21% (23% among films), against a bar of 11% and 64% for predicting no change", "least_change_taken_as_resolved": "26%"}, "refractive index": {"bar": "missed, with an error in a change of 4.1% among films, against a bar of 3.5% and 19% for predicting no change", "least_change_taken_as_resolved": "7%"}, "dielectric constant κ": {"bar": "missed, with an error in a change of 37% (45% among films), against a bar of 15% and 90% for predicting no change", "least_change_taken_as_resolved": "57%"}, "Tauc gap": {"bar": "missed, with an error in a change of 23%, against a bar of 9% and 39% for predicting no change", "least_change_taken_as_resolved": "26%"}, "mean bond length": {"bar": "missed, with an error in a change of 2.7% among films, against a bar of 2% and 22% for predicting no change", "least_change_taken_as_resolved": "4%"}, "mean coordination number": {"bar": "missed, with an error in a change of 13% (15% among films), against a bar of 10% and 69% for predicting no change", "least_change_taken_as_resolved": "17%"}}}, "atoms_in_the_cell": {"Hf": 5, "O": 73, "Ta": 22, "Zr": 4}, "density_g_per_cm3": 7.301, "youngs_modulus_gpa": 92.558, "mean_coordination": 5.774, "mean_bond_length_angstrom": 1.999, "formation_energy_ev_per_atom": -3.183, "static_dielectric_constant": 16.311, "refractive_index": 2.063, "tauc_gap_ev": 4.886, "bulk_modulus_gpa": 72.626, "shear_modulus_gpa": 35.942, "electronic_dielectric_constant": 4.094, "hse06_gap_between_levels_at_gamma_ev": 4.635, "failures": [], "structure_from_the_learned_potential": {"cubic_cell_side_angstrom": 11.419, "positions_angstrom": {"Hf": [[4.549, 3.387, 9.1], [7.151, 9.43, 4.112], [3.529, 5.907, 10.856], [4.601, 5.144, 2.81], [10.977, 4.267, 2.155]], "O": [[9.504, 1.393, 5.911], [5.267, 5.038, 10.087], [5.017, 7.376, 10.987], [5.171, 0.965, 3.252], [0.653, 0.891, 4.832], [9.233, 9.584, 4.73], [4.96, 6.861, 6.506], [3.494, 1.71, 8.949], [7.071, 4.851, 6.827], [8.576, 10.056, 7.476], [11.297, 0.725, 0.844], [10.967, 2.626, 3.46], [8.914, 5.929, 4.608], [1.097, 2.903, 1.384], [8.117, 1.14, 7.971], [10.614, 8.324, 8.04], [10.872, 10.347, 6.492], [7.185, 11.278, 4.995], [11.242, 1.628, 7.542], [9.8, 3.834, 5.777], [4.325, 7.148, 2.522], [0.71, 9.563, 11.219], [3.556, 5.019, 1.17], [8.844, 5.879, 9.774], [10.334, 11.324, 9.337], [9.409, 9.905, 0.45], [11.269, 7.17, 10.202], [6.53, 7.298, 8.7], [1.127, 9.365, 4.317], [5.623, 2.202, 10.74], [10.915, 10.894, 2.954], [1.936, 2.461, 6.69], [2.643, 4.078, 10.218], [2.076, 8.603, 6.824], [0.923, 1.98, 10.028], [7.145, 2.581, 4.848], [8.836, 6.893, 7.309], [5.762, 3.739, 1.821], [6.136, 10.859, 8.983], [3.61, 4.195, 4.304], [7.669, 10.817, 2.59], [9.122, 4.939, 2.119], [1.754, 11.136, 7.997], [3.257, 9.8, 2.202], [8.198, 8.088, 2.929], [7.393, 8.178, 5.807], [4.458, 9.797, 11.007], [0.659, 5.401, 0.723], [11.13, 4.566, 9.668], [8.251, 2.115, 10.483], [3.136, 11.177, 5.273], [0.025, 5.576, 3.585], [4.321, 8.747, 8.311], [5.148, 9.748, 4.128], [7.01, 0.048, 11.304], [10.344, 3.366, 0.24], [3.949, 4.078, 7.344], [7.623, 4.368, 11.223], [2.313, 0.737, 2.788], [7.762, 1.92, 2.021], [6.352, 5.702, 3.715], [2.807, 6.545, 8.994], [7.062, 6.466, 1.169], [10.72, 7.673, 5.272], [11.037, 8.074, 2.151], [7.202, 8.701, 10.733], [9.081, 3.511, 8.362], [6.016, 9.123, 1.674], [2.629, 7.569, 0.396], [0.786, 4.088, 5.4], [11.251, 5.776, 7.18], [6.191, 2.534, 8.281], [2.459, 6.026, 6.177]], "Ta": [[3.287, 7.348, 7.416], [0.912, 3.634, 11.005], [10.85, 9.135, 3.676], [3.857, 11.01, 3.592], [0.524, 1.105, 2.675], [4.245, 8.512, 1.264], [5.524, 9.175, 9.665], [9.271, 3.927, 10.134], [6.851, 2.852, 0.673], [6.881, 1.145, 9.457], [10.644, 5.634, 5.28], [6.783, 6.681, 6.942], [10.833, 10.808, 11.09], [9.402, 8.641, 6.522], [2.711, 4.23, 5.925], [6.996, 1.148, 3.687], [10.4, 6.551, 8.648], [7.933, 6.214, 2.898], [7.511, 10.0, 0.81], [1.756, 1.48, 8.37], [9.757, 0.171, 7.478], [11.285, 2.363, 5.701]], "Zr": [[0.639, 7.525, 0.503], [1.498, 10.323, 6.089], [8.038, 3.021, 6.658], [6.879, 6.356, 10.672]]}}, "structure_relaxed_by_dft": {"cubic_cell_side_angstrom": 11.337, "positions_angstrom": {"Hf": [[4.534, 3.363, 8.976], [6.995, 9.298, 4.046], [3.46, 5.89, 10.747], [4.76, 5.083, 2.67], [10.937, 4.298, 2.111]], "O": [[9.432, 1.393, 5.743], [5.217, 5.042, 9.938], [4.972, 7.317, 10.953], [5.265, 0.867, 3.177], [0.68, 0.917, 4.731], [9.117, 9.388, 4.623], [4.885, 6.835, 6.558], [3.483, 1.685, 8.8], [6.998, 4.823, 6.845], [8.527, 9.941, 7.4], [11.274, 0.75, 0.797], [10.884, 2.665, 3.403], [8.923, 5.933, 4.569], [1.123, 2.911, 1.369], [8.048, 1.128, 7.809], [10.602, 8.211, 7.938], [10.774, 10.258, 6.301], [7.125, 11.114, 5.012], [11.135, 1.625, 7.419], [9.76, 3.848, 5.713], [4.299, 7.084, 2.572], [0.682, 9.5, 11.107], [3.586, 4.965, 1.097], [8.691, 5.778, 9.793], [10.249, 11.248, 9.169], [9.265, 10.018, 0.393], [10.918, 7.166, 10.26], [6.492, 7.277, 8.741], [1.21, 9.348, 4.232], [5.569, 2.196, 10.502], [10.841, 10.874, 2.909], [1.899, 2.512, 6.596], [2.643, 4.038, 10.063], [2.074, 8.616, 6.724], [0.889, 1.968, 9.921], [7.019, 2.577, 4.867], [8.755, 6.815, 7.328], [5.679, 3.395, 1.813], [6.259, 10.685, 9.023], [3.67, 4.2, 4.17], [7.747, 10.701, 2.638], [9.099, 5.028, 1.986], [1.694, 11.06, 7.925], [3.185, 9.728, 2.234], [7.984, 7.942, 2.794], [7.33, 8.064, 5.754], [4.531, 9.744, 11.03], [0.734, 5.385, 0.653], [11.038, 4.585, 9.605], [8.255, 1.987, 10.348], [3.145, 11.277, 5.261], [0.095, 5.621, 3.49], [4.236, 8.667, 8.358], [5.013, 9.63, 4.253], [6.824, 0.309, 0.142], [10.294, 3.332, 0.24], [3.961, 4.08, 7.215], [7.499, 4.148, 11.203], [2.367, 0.787, 2.73], [7.913, 1.905, 2.122], [6.35, 5.528, 3.915], [2.594, 6.522, 8.94], [6.574, 6.039, 1.365], [10.762, 7.632, 5.256], [10.886, 8.069, 2.138], [7.162, 8.584, 10.87], [9.043, 3.495, 8.305], [5.933, 9.167, 1.864], [2.602, 7.547, 0.408], [0.82, 4.109, 5.262], [11.196, 5.706, 7.149], [6.169, 2.511, 8.106], [2.423, 6.028, 6.059]], "Ta": [[3.175, 7.313, 7.375], [0.93, 3.64, 10.887], [10.8, 9.142, 3.655], [3.852, 10.958, 3.586], [0.575, 1.168, 2.607], [4.182, 8.444, 1.322], [5.515, 9.017, 9.655], [9.162, 3.856, 10.102], [6.822, 2.53, 0.702], [6.826, 1.14, 9.331], [10.68, 5.632, 5.228], [6.703, 6.642, 6.953], [10.755, 10.786, 10.94], [9.346, 8.531, 6.451], [2.756, 4.237, 5.778], [7.058, 1.115, 3.737], [10.29, 6.462, 8.616], [7.845, 6.092, 2.949], [7.382, 10.025, 0.871], [1.726, 1.498, 8.264], [9.673, 0.168, 7.323], [11.216, 2.398, 5.598]], "Zr": [[0.59, 7.529, 0.514], [1.509, 10.341, 5.978], [7.972, 3.023, 6.618], [6.78, 6.197, 10.73]]}}, "run_times": ["melt and quench on the learned potential PET-MAD-S 1.6, 6 runs (101 to 104 atoms): 7,560 to 8,219 s each on 4 vCPUs (AMD EPYC).", "r²SCAN+rVV10 relaxation in VASP, 6 runs (101 to 104 atoms): 280 to 1,608 s each on 16 vCPUs (AMD EPYC, Intel Xeon).", "r²SCAN response to a field in VASP, 4 runs (101 to 104 atoms): 1,202 to 1,529 s each on 16 vCPUs (Intel Xeon).", "r²SCAN+rVV10 force constants in VASP, 4 runs (101 to 104 atoms): 557 to 883 s each on 16 vCPUs (AMD EPYC, Intel Xeon).", "r²SCAN+rVV10 elastic constants in VASP, 6 runs (101 to 104 atoms): 881 to 1,257 s each on 16 vCPUs (AMD EPYC, Intel Xeon).", "HSE06 levels in VASP, 4 runs (101 to 104 atoms): 236 to 332 s each on 16 vCPUs (AMD EPYC, Intel Xeon).", "r²SCAN optical spectrum in VASP, 4 runs (101 to 104 atoms): 608 to 1,270 s each on 16 vCPUs (AMD EPYC, Intel Xeon)."]}